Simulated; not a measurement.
{"formula": "Mg3MnO4", "space_group": "Cmmm", "property": "magnetic ordering temperature, exchange couplings and magnons", "method": {"name": "r²SCAN linear response, with a classical Monte Carlo", "program": "The DFT code and UppASD 6.0.2"}, "notes": ["The spins are turned slightly, with all the electrons free to relax, and the energy is mapped on E = −Σ J e·e over pairs of unit vectors, so a positive J favours parallel spins.", "The magnons are from linear spin-wave theory without anisotropy.", "The response leaves out the U with which the crystal was relaxed.", "The Curie–Weiss temperature is much rougher than an ordering temperature, and can have the wrong sign where couplings compete.", "A coupling's neighbours are the number of such pairs that an atom of its first site has, on average.", "With the same couplings, quantum spins S would have mean-field and Curie–Weiss temperatures (S + 1)/S times as large as these classical ones.", "The remaining notes are on the crystal's structure and ground state.", "In our tests on oxides of divalent Mn or Ni, the gap in r²SCAN with a U was mostly too narrow, by up to 1.8 eV.", "r²SCAN+U can choose the wrong magnetic order, or give one to a crystal that really has none."], "values": {"neel_temperature_K": 55, "mean_field_temperature_K": 132, "curie_weiss_temperature_K": -140, "model_keeps_the_order": true, "magnon_bandwidth_meV": 14, "fastest_magnon_speed_km_per_s": 6.5, "slowest_magnon_speed_km_per_s": 1.8, "mean_spins_with_what_they_induce_μB": {"Mn": 4.98}, "chief_couplings": [{"pair": "Mn–Mn", "distance_Å": 3.01, "neighbours": 2, "spins": "opposed", "J_meV": -15.2}, {"pair": "Mn–Mn", "distance_Å": 6.05, "neighbours": 10, "spins": "80% opposed", "J_meV": -0.5}, {"pair": "Mn–Mn", "distance_Å": 6.76, "neighbours": 4, "spins": "opposed", "J_meV": -0.22}]}, "structure": {"cell": {"a": 6.057, "b": 8.551, "c": 3.013}, "sites": [["Mg", "2a", 0, 0, 0], ["Mg", "4f", 0.25, 0.25, 0.5], ["Mn", "2b", 0.5, 0, 0], ["O", "4h", 0.239, 0, 0.5], ["O", "4i", 0, 0.2453, 0]], "relaxed_in": "r²SCAN+U (U = 1.7 eV on Mn)", "starting_structure": "a calculated one from the Alexandria database"}, "ground_state": {"method": "r²SCAN+U", "program": "dft", "energy_above_hull_meV_per_atom": 21, "magnetic_order": "antiferromagnetic"}, "notes_on_the_results": {"notes": ["In this calculation it is an insulator.", "All of one atom's couplings add up to: Mn +34.1 meV. In such a sum each counts as positive where it favours this order. The model fades them out between 7 and 14 Å, and each sum is of the faded ones, though the chief couplings are given whole. In the model, parallel spins lie 35 meV per spin above this order, with the structure held.", "In the model this order is stable against every small turn, so no spiral, canting or other order lies lower.", "The response is on a k-mesh of 180 points, with a smearing of 0.05 eV.", "For Cr, Mn, Fe and Ni, r²SCAN's couplings are usually too strong (judging by Alaei et al., arXiv:2504.15764). Classical spins order too low, which partly hides that in the temperature."]}, "run_times": {"this_property": ["r²SCAN single point (16 atoms, 5×5×5 k-mesh, spin-polarised, light settings): 15 s on 4 vCPUs (Intel Xeon).", "r²SCAN single point with exchange couplings (16 atoms, 180 k-points, spin-polarised): 1.8 min on 16 vCPUs (Intel Xeon).", "UppASD, classical Heisenberg Monte Carlo temperature scan with the model's ground state and spin waves (2 spins and 154 couplings per cell, supercells of some thousands of spins): 75 s on 2 vCPUs (Intel Xeon).", "Together these used 32 vCPU-minutes."]}}